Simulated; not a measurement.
{"kind": "a ferroelectric domain wall in a random alloy", "material": "Al₀.₆₃₀Sc₀.₃₇₀N", "phase": "wurtzite (P6₃mc), whose non-polar parent has flat hexagonal layers. That phase is assumed, and needn't be the stable one, nor switch in practice", "condition": "on its own relaxed lattice", "wall": "180° wall on (21-30), an IDB* with a kink every 2½ cells, whose step moves those kinks", "method": "Plane-wave PAW DFT at 0 K, with no applied field and no zero-point energy, in the DFT code, whose builds are named with the runs below. The main method is r²SCAN+rVV10, on whose forces the structures were relaxed. The periodic cell has 216 sites and two walls, and is 29 Å long. It holds one random arrangement (number 2), with the guests spread evenly over the planes, and its lattice is the single domain's, relaxed in the host's shape. The wall's energy is the mean of four walls, from two cells in which the domains have changed places, so that the alloy's local preference for either domain cancels. One wall was then put at four places, 1.1 Å apart, which climbing elastic bands join. The learned potential PET-MAD proposed starts and steps. It relaxed 6 shaken copies of each single domain, 11 of each place of the wall and several starting paths for each band, and DFT tried the lowest. A copy of a single domain in which a row had reversed wasn't counted, though in a rich alloy one can be lower. The values in r²SCAN, PBEsol, LDA and HSE06 are single points on the main method's structures, stretched as each one's lattice of the pure host is, which tend to agree better than separate relaxations would. In a rich alloy the pure host's stretch leaves the other methods under stress. The DFT code's energies are on a shifted 2×2×1 k-mesh, at a cutoff of 540 eV (510 in HSE06). Its search for lower electronic states was on for each of those points, which were closed shells, without spin. Each step reverses only two columns, so its barrier goes by the few cations in those, and no mean is given.", "numerical_checks": "One arrangement in a small cell is only a sample. Along one series of AlScN the wall's energy strayed from a smooth trend by up to about 20%. Barriers hold only for the cell that is named, since in AlN eight lone defects' effects on one changed by 100% of their mean size, on average, in a cell of twice the area.", "series": ["The 180° wall on (21-30), an IDB* with a kink every 2½ cells, whose step moves those kinks, in AlN alloyed with Sc, in arrangement 2, changing the share of its Al that is replaced", "The 180° wall on (21-30), an IDB* with a kink every 2½ cells, whose step moves those kinks, in AlN with about 38% of its Al replaced, in arrangement 2, changing the guests"], "lab_check": "No measured barrier or binding energy was found, nor any directly measured wall energy, so those are unchecked. The main method met five of six marks on walls' structure and gap, which were set beforehand. At GaN's (10-10) wall one domain's Ga layers lie 7.5 pm along c from the other's N layers, against a measured 8 ± 1 (7% less), and the wall expands by 4.7 pm, against 0 ± 4, which is the miss (1.7% of the planes' spacing; Labat et al., doi:10.1021/acsnano.5b03857). That plane is lower than (11-20), as is seen. The gap there is unchanged within 0.4%, where luminescence suggests a fall of 0.55% (arXiv:1607.04036). That met its mark only barely, so small changes of a gap shouldn't be trusted. In GaN with 31% Sc, the steps between facing columns are 2% larger for the metals, and 15% smaller for N, than those imaged in a film that its authors modelled at that share (arXiv:2312.08645).", "wall_energy_mJ_per_m2": {"r²SCAN+rVV10": 190, "r²SCAN": 182, "PBEsol": 177, "LDA": 186, "HSE06": 177}, "agreement": "The methods agree on the sign of the wall's energy, and span 7% of the largest value.", "frame": "The wall lies in the xy plane, with the domain A above it and B below, and a step moves it upwards, so that B grows. From the non-polar parent, A's cations are shifted against its anions towards +x, and B's towards −x, and at a 90° wall both towards +z as well. A row is a line of atoms along x.", "steps": [{"band": 1, "cations_in_the_rows_that_reverse": {"Sc": 2, "Al": 2}, "barrier_upwards_and_downwards_eV": {"r²SCAN+rVV10": [0.266, 0.223], "r²SCAN": [0.275, 0.227], "PBEsol": [0.251, 0.214], "LDA": [0.244, 0.218], "HSE06": [0.266, 0.219]}}, {"band": 2, "cations_in_the_rows_that_reverse": {"Sc": 2, "Al": 2}, "barrier_upwards_and_downwards_eV": {"r²SCAN+rVV10": [0.786, 0.697], "r²SCAN": [0.791, 0.706], "PBEsol": [0.686, 0.619], "LDA": [0.708, 0.635], "HSE06": [0.775, 0.693]}}, {"band": 3, "cations_in_the_rows_that_reverse": {"Al": 3, "Sc": 1}, "barrier_upwards_and_downwards_eV": {"r²SCAN+rVV10": [1.113, 0.718], "r²SCAN": [1.116, 0.734], "PBEsol": [0.986, 0.634], "LDA": [1.019, 0.651], "HSE06": [1.098, 0.712]}}], "in_r²SCAN+rVV10": {"lattice_Å": {"a": 3.273, "c": 5.024}, "shift_between_the_domains_as_a_share_of_the_pure_host's": 0.904, "wall's_area_in_the_cell_Å2": 87.0, "pure_host's_wall_energy_mJ_per_m2": 292, "bonds_and_charges": {"about": "An ion's neighbours are the counter-ions within 1.27 times the mean of its three shortest bonds.", "in_a_single_domain": {"Sc": {"ions_by_number_of_neighbours": {"4": 39, "5": 1}, "shortest_mean_longest_bond_Å": [2.004, 2.077, 2.5], "least_and_most_Bader_charge": [1.86, 1.91]}, "N": {"least_and_most_Bader_charge": [-2.5, -1.78]}, "Al": {"ions_by_number_of_neighbours": {"4": 68}, "shortest_mean_longest_bond_Å": [1.846, 1.913, 2.024], "least_and_most_Bader_charge": [2.48, 2.5]}}, "within_2.9_Å_of_the_walls": {"Sc": {"ions_by_number_of_neighbours": {"4": 17, "5": 1}, "shortest_mean_longest_bond_Å": [1.983, 2.073, 2.55], "least_and_most_Bader_charge": [1.86, 1.92]}, "N": {"least_and_most_Bader_charge": [-2.5, -1.97]}, "Al": {"ions_by_number_of_neighbours": {"4": 30}, "shortest_mean_longest_bond_Å": [1.834, 1.914, 2.003], "least_and_most_Bader_charge": [2.48, 2.5]}}}}, "gap_on_the_k-mesh,_which_misses_Γ,_in_a_single_domain_and_with_the_walls_eV": {"r²SCAN+rVV10": [3.89, 3.73], "HSE06": [4.8, 4.65]}, "structure_in_r²SCAN+rVV10": {"about": "The atoms within 2.9 Å of the plane where the domains were joined, in Å.", "cell": [[10.048, 0.0, 0.0], [0.0, 8.66, 0.0], [-0.023, 3.136, 29.001]], "atoms": ["N 2.554 2.478 -2.868", "Sc 4.709 2.456 -2.813", "N 7.553 2.506 -2.845", "Al 2.079 4.332 -2.611", "N 0.218 4.401 -2.637", "Al 7.134 4.371 -2.423", "N 5.244 4.407 -2.437", "Al -0.425 8.008 -1.723", "N 2.686 8.177 -1.933", "Sc 4.752 8.051 -1.847", "N 7.669 8.009 -1.709", "Al 2.048 1.239 -1.480", "N 0.135 1.113 -1.506", "Al 7.257 1.221 -1.409", "N 5.373 1.223 -1.364", "Sc -0.208 5.070 -0.745", "N 2.540 4.866 -0.853", "Al 4.529 4.940 -0.811", "N 7.684 4.962 -0.714", "Sc 2.277 6.884 -0.346", "N 0.183 7.016 -0.239", "Al 7.107 6.725 -0.341", "N 5.106 6.653 -0.376", "Sc 0.030 1.773 0.465", "N 2.223 1.808 0.395", "Sc 5.308 1.911 0.495", "N 7.531 1.852 0.442", "Al 2.668 3.664 0.652", "N -0.270 3.775 0.828", "Al 7.884 3.759 0.739", "N 4.571 3.768 0.599", "Al 0.309 7.423 1.602", "N 2.253 7.492 1.652", "Sc 5.113 7.439 1.539", "N 7.257 7.382 1.456", "Al 2.718 0.645 1.882", "N -0.352 0.443 2.020", "Al 7.828 0.481 1.845", "N 4.589 0.703 1.964", "Al 0.295 4.364 2.489", "N 2.200 4.436 2.359", "Sc 5.203 4.373 2.431", "N 7.289 4.448 2.387", "Al 7.867 6.205 2.856"]}, "run_times": ["r²SCAN+rVV10 relaxation of the unit cell, with starts or steps proposed by the learned potential PET-MAD, and its Berry phases (4 atoms): 26 s on 8 vCPUs (AMD EPYC).", "r²SCAN+rVV10 relaxations and elastic bands of a clean wall in the DFT code, with starts or steps proposed by the learned potential PET-MAD (108 atoms): 710 s on 8 vCPUs (AMD EPYC).", "r²SCAN+rVV10 single points, with a search for lower electronic states (108 atoms): 142 s on 8 vCPUs (AMD EPYC).", "r²SCAN+rVV10 relaxations of the alloy's two single domains, in the DFT code, with starts or steps proposed by the learned potential PET-MAD (216 atoms): 500 s on 16 vCPUs (AMD EPYC).", "r²SCAN+rVV10 relaxations of the alloy with the wall at one place, in the DFT code, with starts or steps proposed by the learned potential PET-MAD, 5 runs (216 atoms): 355 to 610 s each on 16 vCPUs (AMD EPYC).", "r²SCAN+rVV10 elastic bands of one step of the wall, in the DFT code, with starts or steps proposed by the learned potential PET-MAD, 3 runs (216 atoms): 1,376 to 1,935 s each on 16 vCPUs (AMD EPYC, Intel Xeon).", "r²SCAN+rVV10 single points, with a search for lower electronic states (216 atoms): 1,928 s on 16 vCPUs (AMD EPYC).", "r²SCAN relaxation of the unit cell, with starts or steps proposed by the learned potential PET-MAD, and its Berry phases (4 atoms): 22 s on 8 vCPUs (AMD EPYC).", "r²SCAN single points, with a search for lower electronic states (216 atoms): 1,524 s on 16 vCPUs (Intel Xeon).", "PBEsol relaxation of the unit cell, with starts or steps proposed by the learned potential PET-MAD, and its Berry phases (4 atoms): 20 s on 8 vCPUs (AMD EPYC).", "PBEsol single points, with a search for lower electronic states (216 atoms): 447 s on 16 vCPUs (Intel Xeon).", "LDA relaxation of the unit cell, with starts or steps proposed by the learned potential PET-MAD, and its Berry phases (4 atoms): 17 s on 8 vCPUs (AMD EPYC).", "LDA single points, with a search for lower electronic states (216 atoms): 397 s on 16 vCPUs (AMD EPYC).", "HSE06 relaxation of the unit cell, with starts or steps proposed by the learned potential PET-MAD (4 atoms): 19 s on 8 vCPUs (AMD EPYC).", "HSE06 single points, with a search for lower electronic states (216 atoms): 168 s on one H200."]}